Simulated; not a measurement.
{"formula": "BaSi6N8", "space_group": "Imm2", "property": "self-trapping of a carrier as a small polaron", "of": {"carrier": "hole"}, "method": {"name": "r²SCAN supercell at one k-point, searched from several distortions in PBEsol, with the carrier's self-interaction avoided by taking its energy from an orbital of the distorted, neutral cell and its forces from a run with a twentieth of it, and corrected for the cell's size", "program": "VASP 6.6.1, with our DFT code for the permittivities, and pydefect 0.10.1 for the correction", "known_error": "In 34 cases in oxides and halides, of which only three were free holes, it agreed with measurement on whether a carrier traps itself."}, "notes": ["The supercell has 90 atoms, and its images lie 9.7 Å apart. In that cell, at one mean-value k-point, away from Γ, VASP relaxed five starting distortions with PBEsol, and then with r²SCAN the two lowest that stayed localised. In r²SCAN, at that k-point, the undistorted cell's highest filled orbital is 91% on N and 8% on Si, counting only what lies within spheres about the atoms. The hole's level is the energy of the highest filled orbital of the distorted, neutral cell.", "The remaining notes are on the crystal's structure and ground state.", "The gap in r²SCAN is typically 20 to 30% too narrow, by our tests."], "caution": "Some of these results are doubtful; see the notes after them.", "values": {"trapping_energy_eV": null}, "structure": {"cell": {"a": 7.938, "b": 9.356, "c": 4.841}, "sites": [["Ba", "2a", 0, 0, 0], ["Si", "4d", 0, 0.3715, 0.4835], ["Si", "8e", 0.2011, 0.3392, 0.9884], ["N", "4c", 0.2154, 0, 0.5445], ["N", "4d", 0, 0.3176, 0.1386], ["N", "8e", 0.1794, 0.2982, 0.6371]], "relaxed_in": "r²SCAN", "starting_structure": "a calculated one from the Materials Project"}, "ground_state": {"method": "r²SCAN", "program": "our DFT code", "energy_above_hull_meV_per_atom": 0, "magnetic_order": "none"}, "notes_on_the_results": {"notes": ["The numbers below aren't settled, and the hole may not be trapped at all, since it is spread over many atoms, and bound only by the correction for the cell's size.", "The hole traps itself, and gains 0.22 eV over a free one at the valence-band top. Its level lies 1.22 eV above that edge, and the distortion costs 1.00 eV of that.", "15% of its orbital is on one Si, with 14% on another Si and 51% in all on six N nearby. The first Si's 3 bonds to N, of 1.75 Å, shorten by 0.04 Å, and its bond to Si, of 2.40 Å, lengthens by 0.29 Å. The Si moves 0.19 Å relative to those neighbours.", "These energies already include pydefect's correction for the cell's small size, mostly for the ions' polarisation beyond it. It lowers the hole's energy by 0.24 eV and deepens its level by 0.48 eV, but those parts depend on the supercell, and only the totals belong to the crystal. The correction uses a high-frequency permittivity of 4.3 to 4.5 by axis, and a static permittivity of 10.2 to 11.1 by axis.", "Other starting structures left the hole on a single N (one with 2 Ba and 2 Si neighbours), 0.01 eV higher (too little to tell which is truly lower), or on a single N (one with 2 Ba and 2 Si neighbours) but with another distortion, 0.03 eV higher in PBEsol. The valence-band top hardly lies on Si, so a better functional would move it and the trapped level differently, and the energy is less certain than usual.", "Hopping barrier: not settled, since at a hop's midpoint the carrier spreads too far for this cell to show whether it is still bound."]}, "run_times": {"this_property": ["Our DFT code, r²SCAN single point (15 atoms, 45 k-points): 5 s on 4 vCPUs (AMD EPYC).", "Our DFT code, r²SCAN DFPT Γ-point phonons, permittivity and Born charges with their ground state (15 atoms, 45 k-points, further k-points of its own for the field's response): 22 s on 16 vCPUs (AMD EPYC).", "pydefect, finite-size charge corrections, 9 runs: 3 to 11 s each on 4 vCPUs, summing to 55 s."]}}